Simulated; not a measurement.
{"formula": "CrFe2PtN", "space_group": "P4/mmm", "property": "optical response and colour of a metal", "method": {"name": "r²SCAN", "program": "dft", "known_error": "In our tests on 21 metals, its reflectance near 633 nm missed the measured one by 4 percentage points in the median, but by 19 to 28 in copper, TiN and AuAl₂, and in an earlier test by 38 in VN."}, "notes": ["The spectrum is that of independent particles, without local fields or spin–orbit coupling. The free electrons' damping isn't calculated, but taken as 0.1 eV. The transitions between bands are smeared by 0.1 eV, and their lifetimes, which would smooth peaks and dips, are left out.", "A reflectance is a flat surface's at normal incidence, and the colour is that of its mirror reflection in daylight. They and ε are means over polarisations. The film is free-standing and has that mean ε, and the sunlight is AM1.5G. The sphere is far smaller than the wavelength, and a value for a range is a mean over photon energy.", "These are the figures of the magnetic order that is given, and can change much with that order. The plasma energy and colour can be far off if the moments are false.", "The lowest plasmon is taken as the first energy at which ε₁ rises through zero with an ε₂ under 2, or under 5 if that zero is sharp. The strongest peak of energy loss can lie far higher. Over 8 eV ε₁ often grazes zero, so the plasmon can be many eV wide, and another zero could have counted. Its energy hasn't been tested against measurement.", "The remaining notes are on the crystal's structure and ground state.", "r²SCAN can give a metal moments that are too large, or that the real one lacks, and can choose the wrong order."], "structure": {"cell": {"a": 3.88, "c": 3.931}, "sites": [["Cr", "1a", 0, 0, 0], ["Fe", "2e", 0, 0.5, 0.5], ["Pt", "1c", 0.5, 0.5, 0], ["N", "1b", 0, 0, 0.5]], "relaxed_in": "r²SCAN", "starting_structure": "a calculated one from the Alexandria database"}, "values": {"unscreened_plasma_energy_of_free_electrons_eV": 3.38, "least_unscreened_plasma_energy_over_polarisations_eV": 2.97, "polarisation_of_plasmon_and_onset": "across c", "lowest_plasmon_eV": 20.7, "interband_onset_eV": null, "reflectance_percent": {"450 nm": 49, "550 nm": 56, "633 nm": 59, "650 nm": 60}, "permittivity_at_633_nm": {"ε1": -5.0, "ε2": 21}, "interband_ε2": {"0.5 eV": 85, "0.75 eV": 44, "1 eV": 37, "1.25 eV": 34, "1.5 eV": 31, "2 eV": 20, "3 eV": 13, "5 eV": 9.2}, "plasmonic_quality_−ε1/ε2_at_633_nm": 0.24, "colour_CIELAB": {"L*": 80, "a*": 0, "b*": 6, "C*": 6}, "sunlight_absorbed_by_an_opaque_piece_percent": 41, "daylight_through_a_10_nm_film_percent": 24, "width_of_hyperbolic_range_eV": 0.0, "absorption_of_a_small_sphere_in_water_um2_per_um3": {"400 to 700 nm": 16, "700 to 1350 nm": 4.4}, "mean_interband_ε2_from_800_to_2500_nm": 41}, "ground_state": {"method": "r²SCAN", "program": "dft", "energy_above_hull_meV_per_atom": 180, "magnetic_order": "ferrimagnetic"}, "notes_on_the_results": {"notes": ["The free electrons' plasma energy is 3.38 eV (3.6 across c and 3.0 along c). The plasmon is given for light polarised across c, where the crystal conducts best. That polarisation's ε₁ first rises through zero at 3.28 eV, but with an ε₂ of 11 that is too damped to count as a plasmon. The lowest zero that is sharp, or has little loss, is the plasmon at 20.70 eV.", "For light polarised across c, the ε₂ of the transitions between bands is already over 1 at 0.3 eV, the lowest energy that is looked at, so no onset is given. A clear window, in which it stays under 1 just above the plasmon, is looked for only where the plasmon lies under 5 eV.", "At 633 nm, by axis, ε is −9.5 + 24i across c and 3.8 + 17i along c. Depending on the polarisation, it reflects 65% across c and 48% along c, a contrast of 17 points.", "The absorption of a small sphere of it in water has no strong, clear peak between 0.5 and 5 eV, but rises to 59 μm² per μm³ by 5 eV. The sphere's plasmon needs ε₁ near −3.5 and a small ε₂.", "From 0.78 eV to 1.63 eV, ε₁ is negative for one polarisation and positive for another, and that is the widest of several such stretches. But to count as hyperbolic it has to be larger in size than ε₂ in both, and no such range is 0.05 eV wide. Within that stretch it comes nearest at 0.87 eV, where ε is −7.8 + 49i across c and 4.8 + 29i along c."]}, "run_times": {"this_property": ["r²SCAN single point with independent-particle optics (5 atoms, 1,458 k-points, 77 bands, k·p interpolation between the k-points, spin-polarised): 2.1 min on 4 vCPUs (AMD EPYC)."]}}